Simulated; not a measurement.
{"material": "amorphous Ge₁₆In₁₂Se₇₂", "nominal_atomic_percent": {"Ge": 16.0, "In": 12.0, "Se": 72.0}, "how_its_cells_were_made": "A learned potential (a NEP) cooled 6 melts of about 100 atoms (starting temperature 1200 K) at 0.7 K/ps, under 0.3 GPa, and another, PET-MAD, annealed them. VASP, in r²SCAN+rVV10 without spin, then relaxed each glass's atoms and volume at 0 K. The melts were cooled under a load, which was chosen to bring six trial glasses near their measured densities. So fast a quench leaves more disorder than a real glass has, and the composition may really crystallise or unmix.", "cell": "Number 4 of 6. One cell's values scatter about the glass's.", "atoms_in_the_cell": {"Ge": 16, "In": 12, "Se": 72}, "structure": {"method": "A learned potential's quench, last relaxed in r²SCAN+rVV10 by our DFT code.", "cubic_cell_side_angstrom": 14.392, "positions_angstrom": {"Ge": [[7.17, 6.23, 8.91], [13.64, 11.26, 0.31], [2.94, 8.63, 7.99], [7.23, 1.93, 9.45], [11.56, 9.07, 12.45], [2.05, 5.72, 6.02], [7.61, 1.21, 5.68], [5.97, 9.72, 1.12], [1.02, 7.31, 10.93], [1.03, 5.59, 13.61], [10.98, 4.65, 3.77], [7.31, 13.12, 0.43], [1.58, 1.07, 4.02], [14.03, 0.32, 1.09], [5.86, 13.54, 11.63], [7.69, 12.05, 5.77]], "In": [[7.31, 9.21, 7.3], [13.43, 3.41, 6.0], [14.21, 14.24, 8.06], [1.71, 11.56, 6.49], [8.56, 8.37, 12.81], [2.23, 8.91, 0.97], [2.75, 13.86, 10.05], [10.45, 14.25, 13.45], [6.15, 6.08, 0.44], [10.06, 5.87, 7.25], [9.95, 5.53, 0.94], [14.2, 1.33, 11.73]], "Se": [[6.37, 3.47, 0.7], [9.48, 6.42, 3.35], [9.18, 2.0, 12.37], [11.28, 13.08, 11.26], [1.1, 2.03, 1.87], [9.86, 0.34, 5.82], [10.41, 9.12, 0.14], [6.22, 14.2, 9.37], [6.08, 9.36, 13.06], [7.6, 6.57, 6.54], [8.31, 11.54, 7.97], [0.8, 4.53, 7.59], [5.43, 1.02, 13.08], [12.52, 1.83, 8.26], [6.51, 3.5, 11.07], [6.09, 13.83, 5.5], [12.65, 1.43, 13.88], [7.65, 2.88, 3.93], [2.67, 8.87, 10.32], [11.92, 7.41, 6.37], [0.73, 7.95, 13.28], [10.58, 3.61, 5.92], [2.54, 6.68, 2.24], [3.98, 10.63, 7.42], [13.61, 4.71, 0.49], [12.2, 10.66, 8.36], [12.27, 6.67, 0.51], [9.26, 5.43, 9.68], [10.86, 9.48, 6.84], [13.3, 3.13, 10.07], [10.71, 3.2, 1.92], [6.8, 10.07, 4.92], [7.69, 12.33, 12.59], [0.91, 12.96, 0.11], [13.3, 7.5, 9.85], [13.35, 10.66, 12.39], [7.63, 11.26, 1.85], [12.27, 6.81, 11.9], [6.99, 2.86, 7.3], [0.71, 8.71, 7.07], [4.67, 7.43, 13.18], [3.19, 2.32, 5.28], [0.19, 13.43, 10.56], [6.45, 8.37, 9.59], [1.12, 7.68, 4.98], [2.96, 5.11, 0.54], [14.19, 9.58, 1.84], [2.9, 13.51, 3.75], [5.1, 14.02, 0.54], [1.35, 11.77, 3.93], [9.85, 9.46, 10.85], [4.07, 12.07, 11.35], [11.58, 12.27, 1.05], [9.65, 1.83, 10.09], [8.88, 0.31, 1.11], [5.62, 2.71, 2.75], [3.07, 1.98, 10.58], [9.58, 12.81, 4.53], [3.89, 10.79, 1.36], [13.33, 12.06, 6.8], [9.68, 13.79, 9.77], [8.36, 5.79, 13.28], [3.93, 6.63, 7.22], [6.56, 7.79, 2.32], [5.31, 4.83, 9.55], [1.5, 5.0, 11.35], [13.27, 5.14, 4.0], [12.52, 13.76, 2.66], [13.86, 0.9, 5.07], [2.35, 14.05, 7.43], [3.03, 4.42, 4.25], [2.09, 2.0, 12.74]]}}, "density": {"method": "The volume that VASP's r²SCAN+rVV10 gave after the learned potential's quench.", "known_error": "It was about 4% under the measured density in 32 chalcogenide glasses and films.", "g_per_cm3": 4.58}, "thermal_conductivity": {"method": "Calculated by the harmonic theory of Allen and Feldman, in r²SCAN+rVV10 without spin, by our plane-wave PAW DFT code. That relaxed the cell's atoms again at its volume, to 0.003 eV/Å, and found its force constants by perturbation theory, at 300 eV and Γ. They were interpolated to 4×4×4 wavevectors. The long-ranged forces of the Born charges are left out in this cell, where the filled and empty levels at that k-point, which may be a defect's, lie within 0.5 eV, and the levels there are smeared by 0.05 eV. A mode's diffusivity sums its couplings to the others by the heat flux, and we gave that sum's delta function a Gaussian's standard deviation of 0.38 meV, which is four spacings of the lower half of the modes. The modes have Bose–Einstein statistics, and the structure is frozen at every temperature. Anharmonicity, the long free paths of sound waves, any electrons' heat and a film's interfaces are left out.", "known_error": "It usually reads low, and it failed its check on changes. For about 35 chalcogenide glasses and films at room temperature, it gave a median of about 0.75 of the measured value, and 0.6 to 1.15 for eight in ten. Most bulk selenides read about 0.7, as did Ge₂Sb₂Te₅, the best-measured film, while one laboratory's films and two Te-rich glasses mostly read high. It followed the changes among bulk Ge–Ga–Se glasses, but among like tellurides it did worse than assuming none. Other temperatures are unchecked, and many such glasses soften or crystallise below 600 K.", "cautions": ["Some of these results are doubtful; see the notes after them."], "at_300_k_w_per_m_k": 0.14, "along_x_y_and_z_at_300_k_w_per_m_k": [0.13, 0.162, 0.13], "by_temperature_w_per_m_k": {"100 K": 0.13, "150 K": 0.136, "200 K": 0.138, "250 K": 0.14, "300 K": 0.14, "400 K": 0.141, "500 K": 0.142, "600 K": 0.142}, "notes_on_the_results": {"cautions": ["In this cell, some interpolated modes away from Γ are imaginary, and are left out."]}}, "run_times": ["r²SCAN+rVV10 relaxation, perturbation theory and Allen–Feldman sums in our DFT code (100 atoms): 1,023 s on 16 vCPUs (AMD EPYC)."]}